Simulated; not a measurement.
{"formula": "Zr2Zn2GaAl", "space_group": "P-6m2", "property": "Bader charges", "method": {"name": "r²SCAN, with Bader's analysis of the density", "program": "our DFT code", "known_error": "In our tests on over 100 crystals, our DFT code's and VASP's mean charges of an element differed by 0.01 e in the median, and by about 0.3 e at most, in perchlorates, where our DFT code's match a calculation with all the electrons."}, "notes": ["Sites are numbered by element in the order of the structure's list, and are given only where an element's atoms differ by 0.05 e or more.", "A Bader charge is not an oxidation state: in a salt it's usually smaller, and in an alloy it also counts how the atoms share the space.", "Our own script averages the atoms' charges, and gives any maximum of the density on a bond between two like atoms of a non-metal or metalloid to those atoms.", "Electrons between the atoms, as in an electride, count as an atom's unless the density has a maximum there."], "values": {"mean_charges_e": {"Zr": 1.28, "Zn": -1.08, "Ga": -0.78, "Al": 0.38}, "charges_of_unlike_sites_e": {"Zn1": -1.61, "Zn2": -0.55}, "mean_basin_volumes_Å3": {"Zr": 15.9, "Zn": 19.1, "Ga": 19.2, "Al": 14.4}}, "structure": {"cell": {"a": 4.29, "c": 6.493}, "sites": [["Zr", "2g", 0, 0, 0.25], ["Zn", "1c", "1/3", "2/3", 0], ["Zn", "1f", "2/3", "1/3", 0.5], ["Ga", "1d", "1/3", "2/3", 0.5], ["Al", "1e", "2/3", "1/3", 0]], "relaxed_in": "r²SCAN", "starting_structure": "a calculated one from the Open Quantum Materials Database"}, "ground_state": {"method": "r²SCAN", "program": "our DFT code", "energy_above_hull_meV_per_atom": 12, "magnetic_order": "none"}, "run_times": {"this_property": ["Our DFT code, r²SCAN single point with Bader charges (6 atoms, 1,152 k-points): 23 s on 4 vCPUs (AMD EPYC)."]}}